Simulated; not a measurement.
{"formula": "In3AlAs4", "space_group": "P-43m", "property": "a dopant's or impurity's charge states, levels and formation energy", "of": {"defect": "K on In's site"}, "series": ["Guests on In's site in In3AlAs4 (P-43m)", "K on In's site in different crystals"], "results": {"r²SCAN+rVV10": {"method": {"name": "r²SCAN+rVV10 supercell at one k-point, searched from several starting structures in PBEsol, corrected for its size, and set against HSE06's band edges, with the energies of the states that are stable or nearly so from a larger supercell of 96 atoms at four k-points", "program": "VASP 6.6.1 for the supercells and the alignment of the band edges, and our DFT code for the host's permittivities, gap in HSE06 and competing phases, with our own scripts for the search, the relaxations and the size correction", "known_error": "As it's run here, against 16 measured levels of s and p elements on a site (12 in Si or Ge), this method was 0.09 eV off on average, or 7% of the gap (34% at worst), where guessing mid-gap is 31% off. That passed our mark. It gave no value for 2 more. The tests of the method as it's run here weren't blind: the calculation, and our rules for which values count, were refined after results on those cases had been seen, though nothing was fitted to them. Localised holes have come out as much as 0.8 eV too deep, which for Zn in Ga₂O₃ was 108% of the measured depth. Formation energies were checked only for 8 interstitial 3d metals in Si, and were 0.43 eV (16%) from measured ones on average, and mostly too low.", "formation_energies": "They are VASP's, all raised by 0.01 eV, which is our DFT code's difference from it on single points at a charge of −2, each with its own elements. That is because VASP's PAW files here are lighter."}, "values": {"host_band_gap_in_HSE06_eV": 1.04, "stable_charges": [0, -1, -2], "further_charges_may_be_stable": true, "transition_levels": [{"charges": "0/-1", "above_valence_band_eV": null, "below_conduction_band_eV": null}, {"charges": "-1/-2", "rests_on": "the carrier's orbital in the distorted cell without it, which avoids self-interaction", "above_valence_band_eV": 0.85, "below_conduction_band_eV": 0.19, "kind": "hole localised at the defect"}], "formation_energy_with_fermi_level_at_valence_band_top_eV": {"0": 3.24, "-1": 3.72, "-2": 4.57}, "formation_energy_with_fermi_level_in_mid_gap_eV": 3.2, "growth_for_these_energies": {"favours_the_defect": "most", "chemical_potentials_from_elements_at_0_K_eV": {"K": -1.23, "In": -0.61}, "in_equilibrium_with": ["the phases into which the crystal would decompose, in its place", "solid InAs from the Materials Project", "solid K₃As₇ from the Materials Project", "solid K₂In₂As₃ from the Materials Project"]}, "unpaired_electrons": {"0": 2, "-1": 1, "-2": 0}}, "bader_charges": {"method": "Bader's partition of r²SCAN+rVV10's density in our DFT code, on VASP's structures and spins, in units of e. They are usually much smaller than formal charges.", "by_the_cell's_charge": {"0": {"guest": 0.75, "atom_that_it_replaces": 0.84, "nearest_neighbours": [{"element": "As", "count": 4, "mean_charge": -1.11, "in_the_perfect_crystal": -1.15}]}, "−2": {"guest": 0.73, "atom_that_it_replaces": 0.84, "nearest_neighbours": [{"element": "In", "count": 2, "mean_charge": 0.75, "in_the_perfect_crystal": 0.84}, {"element": "Al", "count": 1, "mean_charge": 2.03, "in_the_perfect_crystal": 2.08}, {"element": "As", "count": 4, "mean_charge": -1.26, "in_the_perfect_crystal": -1.15}]}}}, "second_code": {"method": "Our DFT code repeated the stable states in r²SCAN+rVV10 as single points on VASP's structures and spins, with its own PAW files and its own energies of the elements. It then searched each for a lower electronic state, with the spin free and the atoms held. The structures, the band edges, any change in a larger supercell and any hydrogen-like estimate are taken from the first calculation, so those aren't checked. For a localised carrier only the closed shell at its structure was repeated, since its energy is taken from that.", "levels_above_valence_band": {"(−1/−2)": {"VASP_eV": 0.85, "dft_eV": 0.84, "difference_as_percent_of_the_gap": -0.6}}, "formation_energy_from_the_elements_in_mid_gap": {"VASP_eV": 2.58, "dft_eV": 2.59, "difference_as_percent": 0.2}, "search_by_charge": {"0": "It found no state more than 0.05 eV lower.", "−2": "It found no state more than 0.05 eV lower."}}}, "HSE06": {"method": {"name": "HSE06 supercell at one k-point, with the atoms relaxed from where r²SCAN+rVV10 left them after a search in PBEsol, and corrected for its size, with r²SCAN+rVV10's changes of energy in a larger supercell of 96 atoms at four k-points", "program": "Our DFT code, after the semilocal runs in VASP 6.6.1, with our own scripts for the search, the relaxations and the size correction", "known_error": "As it's run here, against 18 measured levels of s and p elements on a site (13 in Si or Ge), this method was 0.08 eV off on average, or 9% of the gap (36% at worst), and mostly too high, where guessing mid-gap is 32% off. That passed our mark. The tests of the method as it's run here weren't blind: the calculation, and our rules for which values count, were refined after results on those cases had been seen, though nothing was fitted to them. It usually binds a localised hole less deeply than the study in r²SCAN does."}, "values": {"host_band_gap_eV": 1.04, "stable_charges": [0, -1, -2], "further_charges_may_be_stable": true, "transition_levels": [{"charges": "0/-1", "above_valence_band_eV": 0.57, "below_conduction_band_eV": 0.47}, {"charges": "-1/-2", "above_valence_band_eV": 0.75, "below_conduction_band_eV": 0.29}], "capture_of_a_carrier": {"charge_before": -1, "captures": "hole", "zero_phonon_line_eV": 0.57, "relaxation_energy_eV": 0.43, "mean_phonon_energy_meV": null, "huang_rhys_factor": null, "classical_barrier_to_nonradiative_capture_eV": 0.01, "emission_peak_if_radiative_eV": null, "emission_width_at_300_K_eV": null}}}, "DD-RSH-CAM": {"method": {"name": "DD-RSH-CAM supercell at one k-point, with the atoms relaxed from where r²SCAN+rVV10 left them after a search in PBEsol, and corrected for its size, with r²SCAN+rVV10's changes of energy in a larger supercell of 96 atoms at four k-points", "program": "Our DFT code, after the semilocal runs in VASP 6.6.1, with our own scripts for the search, the relaxations and the size correction", "known_error": "As it's run here, against 16 measured levels of s and p elements on a site (13 in Si or Ge), this method was 0.10 eV off on average, or 10% of the gap (42% at worst), and mostly too high, where guessing mid-gap is 31% off. That passed our mark. It gave no value for 2 more. The tests of the method as it's run here weren't blind: the calculation, and our rules for which values count, were refined after results on those cases had been seen, though nothing was fitted to them. Localised holes have come out over 1 eV too deep, which for Li in MgO is over 150% of the measured depth."}, "values": {"host_band_gap_eV": 1.15, "stable_charges": [0, -1, -2], "further_charges_may_be_stable": true, "transition_levels": [{"charges": "0/-1", "above_valence_band_eV": 0.61, "below_conduction_band_eV": 0.55}, {"charges": "-1/-2", "above_valence_band_eV": 0.79, "below_conduction_band_eV": 0.37}], "capture_of_a_carrier": {"charge_before": -1, "captures": "hole", "zero_phonon_line_eV": 0.61, "relaxation_energy_eV": 0.42, "mean_phonon_energy_meV": null, "huang_rhys_factor": null, "classical_barrier_to_nonradiative_capture_eV": 0.02, "emission_peak_if_radiative_eV": null, "emission_width_at_300_K_eV": null}}}}, "formation_energy_from_the_elements_in_mid_gap": {"about": "The guest comes from its element at 0 K, and any atom that it replaces returns to its own, so no compound limits their chemical potentials. The Fermi level is in the middle of HSE06's gap, and each method has its own lowest charge there. The elements have r²SCAN's structures and magnetic orders in each method, but for weak moments and moves worth under 0.05 eV, and any change that r²SCAN found in a larger supercell is added in each. Unless it's noted otherwise, the r²SCAN and rev-vdW-DF2 values are VASP's, shifted by our DFT code's difference from it on single points in r²SCAN. The HSE06 value comes from the same code and supercells as its levels, with no dispersion forces. The rev-vdW-DF2 value comes from single points in VASP on r²SCAN's structures and spins, at each charge within 0.5 eV of the lowest in r²SCAN. HSE06's and rev-vdW-DF2's formation energies haven't been checked against measurements. The charge in mid-gap is −1 in r²SCAN+rVV10, 0 in HSE06.", "r²SCAN+rVV10": {"program": "VASP, shifted towards our DFT code", "charge": -1, "energy_eV": 2.59}, "HSE06": {"program": "our DFT code", "charge": 0, "energy_eV": 2.93, "by_charge_with_fermi_level_at_valence_band_top_eV": {"0": 2.93, "−1": 3.5, "−2": 4.24}}, "rev-vdW-DF2": {"no_value": "In r²SCAN the state in mid-gap has a localised carrier that this functional isn't expected to hold, so it wasn't run."}, "agreement": {"on_the_sign": "they agree", "spread_eV": 0.34, "spread_as_percent_of_the_mean_size": 12}}, "explaining_quantities": {"about": "These are for the first supercell, and the charges that came out stable, except those whose energy is only an estimate. Each functional relaxes from the last one's structure, and stops once it's predicted to gain under 8 meV more (16 in r²SCAN, after its first step), so distances may be a few hundredths of an Å off its own minimum, or still the last one's. One k-point can split bonds that should be equal, by as much as 6% for a soft centre in a narrow gap, and so a splitting of that size doesn't show a real distortion. A guest's move off its site may be false too. Orbitals are Kohn–Sham ones at the supercell's one k-point, which misses the band edges, and count from that functional's own valence-band top with no correction for the cell's charge, so they aren't transition levels. The nearest atoms needn't all be bonded.", "host_band_edges_on_r²SCAN+rVV10's_structure_with_the_mean_potentials_aligned": {"r²SCAN+rVV10": {"valence_band_top_eV": 0.0, "conduction_band_bottom_eV": 0.74}, "HSE06": {"valence_band_top_eV": -0.17, "conduction_band_bottom_eV": 0.87}}, "host_static_permittivity_in_r²SCAN_principal_values": [13.6, 13.6, 13.6], "r²SCAN+rVV10": {"moments_and_shares": "within VASP's atomic spheres", "nearest_atoms_of_the_replaced_atom_Å": {"As": [2.62, 2.62, 2.62, 2.63]}, "by_charge": {"0": {"nearest_atoms_Å": {"As": [2.96, 2.96, 3.08, 3.09]}, "guest_off_its_site_Å": 0.89, "largest_move_of_a_host_atom_Å": 0.79, "the_cell's_moment_μB": 2, "moment_on_the_guest_μB": 0.07, "highest_filled_orbital": {"percent_on_the_guest": 2}, "lowest_empty_orbital": {"eV": 0.42, "percent_on_the_guest": 11}}, "-1": {"nearest_atoms_Å": {"As": [2.88, 2.93, 2.94, 2.98]}, "guest_off_its_site_Å": 0.7, "largest_move_of_a_host_atom_Å": 0.95, "percent_of_the_trapped_carrier_on_the_guest": 8}, "-2": {"nearest_atoms_Å": {"As": [2.98, 2.99, 3.0, 3.04], "In": [3.62, 3.63], "Al": [3.63]}, "guest_off_its_site_Å": 0.9, "largest_move_of_a_host_atom_Å": 1.27, "the_cell's_moment_μB": 0, "highest_filled_orbital": {"eV": 0.29, "percent_on_the_guest": 4}, "lowest_empty_orbital": {"eV": 2.09, "percent_on_the_guest": 1}}}}, "HSE06": {"moments_and_shares": "Hirshfeld's and Voronoi's, in our DFT code", "nearest_atoms_of_the_replaced_atom_Å": {"As": [2.62, 2.62, 2.62, 2.63]}, "by_charge": {"0": {"nearest_atoms_Å": {"As": [2.96, 2.97, 3.06, 3.07]}, "guest_off_its_site_Å": 0.85, "largest_move_of_a_host_atom_Å": 0.77, "the_cell's_moment_μB": 2, "moment_on_the_guest_μB": 0.12, "highest_filled_orbital": {"eV": -0.29, "percent_on_the_guest": 2}, "lowest_empty_orbital": {"eV": 0.8, "percent_on_the_guest": 8}}, "-1": {"nearest_atoms_Å": {"As": [2.88, 2.93, 2.97, 3.0]}, "guest_off_its_site_Å": 0.75, "largest_move_of_a_host_atom_Å": 1.0, "the_cell's_moment_μB": 1, "moment_on_the_guest_μB": 0.06, "highest_filled_orbital": {"eV": -0.09, "percent_on_the_guest": 4}, "lowest_empty_orbital": {"eV": 0.9, "percent_on_the_guest": 6}}, "-2": {"nearest_atoms_Å": {"As": [2.97, 2.99, 3.01, 3.02], "In": [3.66, 3.67], "Al": [3.66]}, "guest_off_its_site_Å": 0.86, "largest_move_of_a_host_atom_Å": 1.24, "the_cell's_moment_μB": 0, "highest_filled_orbital": {"eV": 0.25, "percent_on_the_guest": 4}, "lowest_empty_orbital": {"eV": 2.46, "percent_on_the_guest": 1}}}}, "DD-RSH-CAM": {"moments_and_shares": "Hirshfeld's and Voronoi's, in our DFT code", "nearest_atoms_of_the_replaced_atom_Å": {"As": [2.62, 2.62, 2.62, 2.63]}, "by_charge": {"0": {"nearest_atoms_Å": {"As": [2.96, 2.96, 3.05, 3.06]}, "guest_off_its_site_Å": 0.87, "largest_move_of_a_host_atom_Å": 0.77, "the_cell's_moment_μB": 2, "moment_on_the_guest_μB": 0.12, "highest_filled_orbital": {"eV": -0.29, "percent_on_the_guest": 3}, "lowest_empty_orbital": {"eV": 0.83, "percent_on_the_guest": 8}}, "-1": {"nearest_atoms_Å": {"As": [2.87, 2.92, 2.96, 2.99]}, "guest_off_its_site_Å": 0.77, "largest_move_of_a_host_atom_Å": 1.01, "the_cell's_moment_μB": 1, "moment_on_the_guest_μB": 0.06, "highest_filled_orbital": {"eV": -0.07, "percent_on_the_guest": 4}, "lowest_empty_orbital": {"eV": 0.94, "percent_on_the_guest": 6}}, "-2": {"nearest_atoms_Å": {"As": [2.96, 2.98, 3.0, 3.01], "Al": [3.64], "In": [3.64, 3.65]}, "guest_off_its_site_Å": 0.87, "largest_move_of_a_host_atom_Å": 1.24, "the_cell's_moment_μB": 0, "highest_filled_orbital": {"eV": 0.27, "percent_on_the_guest": 4}, "lowest_empty_orbital": {"eV": 2.49, "percent_on_the_guest": 1}}}}}, "structure": {"host": {"relaxed_in": "r²SCAN+rVV10", "relaxed_by": "our DFT code", "cell": {"a": 5.973}, "sites": [["In", "3c", 0, 0.5, 0.5], ["Al", "1a", 0, 0, 0], ["As", "4e", 0.2392, 0.2392, 0.2392]], "starting_structure": "an ordered model of a disordered alloy, made by putting other elements into a structure from the Materials Project or the Crystallography Open Database and relaxing it with the learned potential PET-OMat"}, "defect_in_r²SCAN+rVV10": {"supercell_vectors_Å": [[-5.973, -5.973, 5.973], [-5.973, 5.973, 5.973], [-5.973, 0.0, -11.945]], "the_16_nearest_atoms_from_the_guest_by_charge_Å": {"0": [["As", 1.88, 1.05, 2.03], ["As", -1.85, 1.01, -2.09], ["As", -1.26, -2.42, 1.42], ["As", 1.24, -2.4, -1.51], ["In", -3.09, 2.14, -0.04], ["In", 3.1, 2.14, -0.05], ["Al", -0.04, 2.18, 3.09], ["Al", 0.04, 2.17, -3.17], ["As", -1.41, 3.48, 1.48], ["As", 1.41, 3.48, -1.57], ["In", -2.92, -1.07, 2.89], ["In", 2.9, -1.06, -2.98], ["In", 3.02, -1.09, 3.01], ["In", -3.04, -1.08, -3.12], ["As", -1.5, 0.65, 4.34], ["As", 1.49, 0.64, -4.44]], "-1": [["As", 1.65, 1.65, 1.69], ["As", -1.72, 1.1, -2.11], ["As", -1.72, -2.12, 1.11], ["As", 0.95, -2.02, -1.97], ["Al", -0.35, 2.68, 2.69], ["In", 2.78, 2.63, -0.49], ["In", 2.75, -0.53, 2.65], ["In", -3.25, 2.47, -0.55], ["In", -3.28, -0.59, 2.49], ["In", 2.58, -0.59, -3.39], ["Al", -0.37, 2.54, -3.47], ["In", 2.57, -3.45, -0.56], ["Al", -0.42, -3.52, 2.56], ["As", -1.76, 1.08, 3.93], ["As", -1.76, 3.94, 1.1], ["As", 1.07, 3.95, -1.98]], "-2": [["As", -1.82, 0.95, -2.16], ["As", -1.82, -2.17, 0.97], ["As", 1.69, 1.73, 1.77], ["As", 0.78, -2.11, -2.04], ["In", 2.55, 2.51, -0.56], ["In", 2.55, -0.61, 2.51], ["Al", -0.46, 2.55, 2.55], ["In", -3.38, 2.37, -0.66], ["In", -3.4, -0.68, 2.39], ["In", 2.44, -0.7, -3.47], ["Al", -0.52, 2.43, -3.56], ["In", 2.43, -3.56, -0.65], ["As", -1.9, 0.99, 3.83], ["As", -1.9, 3.84, 1.0], ["Al", -0.58, -3.61, 2.46], ["As", 0.93, 3.87, -2.11]]}}}, "notes": {"on all the methods": ["Charges from 0 to −2 were calculated, in a supercell of 48 atoms whose images lie 10.3 Å apart. There, at one mean-value k-point, away from Γ, VASP relaxed 44 defect structures with PBEsol, and then, with r²SCAN+rVV10, the best at each charge that the defect held. A relaxation stops, often at its first step in the second functional, once it is predicted to gain under 4 meV more in the first or 8 meV in the second (16 after its first step), and that gain is counted. One that runs out of steps may have up to 50 meV left. The size correction (after Kumagai and Oba) uses a static permittivity of 13.6. Of the structures in PBEsol, 28 began from random distortions, at charges of 0, −1 and −2. Where PBEsol left other forms near the best there, the lowest few were relaxed in r²SCAN+rVV10 too. Last, three in PBEsol began from the best structure of a nearby charge. That stage, with its finds carried to nearby charges, lowered the first supercell's own state by 0.20 eV at −2. Since the first supercell's size can decide between close structures, four more of them, at charges of 0 and −1, were relaxed in r²SCAN+rVV10 in a larger one too. No clearly lower state came of that.", "Only the nearest neighbours are listed, so longer bonds may be left out.", "Every value leaves out spin–orbit coupling, which in r²SCAN+rVV10 narrows the host's gap by 0.10 eV (14%).", "The host was relaxed with its symmetry kept. On a coarser k-mesh that both codes took, VASP's gap with the supercell's PAW files differs from our DFT code's in HSE06 by −0.013 eV (−1.3%), and in DD-RSH-CAM by −0.074 eV (−6.4%). The conduction-band bottom is set by our DFT code's gap, so depths below it from VASP's cells would change by as much against VASP's own.", "DD-RSH-CAM's share of exact exchange comes from the electronic permittivity in r²SCAN, and wasn't made self-consistent. Fitted to the screening in the random-phase approximation on r²SCAN's bands, its inverse range is 1.17 Å⁻¹.", "The search can still miss a lower structure. In 91 settled defects of a random sample, twelve further random starting structures at each charge that they held lowered the least energy at some Fermi level by over 0.1 eV in 11, in r²SCAN's first supercell. The median of those falls was 0.4 eV (17% of the gap), and the largest 1.9 eV. Counting unstable charges too, 27 of 424 states fell by over 0.1 eV. This record's values include no such further random structures.", "At a charge of −2, the stage with random starts replaced the search's earlier state, for a gain of under 0.5 eV. That earlier state didn't go on to any larger supercell or hybrid, where it could be the lower. ", "To scale any error here, 0.1 eV is 9.6% of this crystal's gap in HSE06. The tests and other runs of ours that the methods' notes cite mostly used earlier builds of the programs."], "on r²SCAN+rVV10": ["Aligned by the mean electrostatic potential, HSE06's valence-band top lies 0.17 eV below r²SCAN+rVV10's, and its conduction-band bottom 0.13 eV above r²SCAN+rVV10's, whose gap is 0.74 eV with the supercell's settings. Unless it is said below, a deep level stays put while those edges move, so its depth changes by that edge's shift.", "With r²SCAN+rVV10, VASP also relaxed the states that are stable or nearly so in a larger supercell, of 96 atoms whose images lie 14.6 Å apart, and corrected them likewise. That changed their energies by −0.01 eV at 0, −0.01 eV at −1, +0.05 eV at −1 with the hole trapped and −0.01 eV at −2. In that cell they and the perfect crystal were last relaxed with four k-points in place of one, which by itself changed their energies by up to 0.09 eV, except that a state with a trapped or a widely spread carrier kept one, and takes that change from a state without it. The results include those changes, while the structures and the relaxation that follows a capture are the first cell's. Any other charge takes the change of the nearest one that was repeated without a trapped carrier. Counting from the valence-band top, the first cell alone gave (0/−1) unsettled at 0.43 eV; (−1/−2) at 0.91 eV.", "The level (0/−1) isn't settled, since if the localised hole comes out too deep, it comes out too near the valence band. The crossing (0/−2) doesn't depend on that, and lies 0.67 eV above the valence-band top. At the level (−1/−2) the hole is localised on a single As (one with 1 Al, 2 In and 1 K neighbours). Its energy is taken from the orbital that it empties, in the distorted cell with that orbital filled, since r²SCAN would spread it out, and moves with the valence-band top from r²SCAN to HSE06.", "At a charge of −2, it has 4 As at 2.98 to 3.04 Å, 2 In at 3.63 Å and 1 Al at 3.63 Å, where In had 4 As at 2.63 Å, and lies 0.9 Å off the site, and one As atom has moved 1.3 Å away from the defect's site. At a charge of 0, with two unpaired electrons and 60% of the atoms' spin on two As, it has 4 As at 2.96 to 3.09 Å, where In had 4 As at 2.63 Å, and lies 0.9 Å off the site, and 2 As atoms have moved 0.7 to 0.8 Å away from the defect's site. At a charge of −1 the defect has the localised hole. 50% of its orbital is on one As, with 8% on one K nearby. The As's bond to Al, of 2.43 Å, lengthens by 0.03 Å, its 2 bonds to In, of 2.61 Å, lengthen by 0.03 Å, and its bond to K, of 3.00 Å, shortens by 0.12 Å. The As moves 0.30 Å relative to those neighbours.", "These energies put the crystal 8 meV per atom above its competing phases of other formulas, which is within the functional's error, so it is taken as level with them, which narrows the chemical potentials' range or fixes them.", "The following capture's numbers are only for information, and aren't settled, since the carrier is loosely trapped, and in an earlier test in GaN such a one's emission came out 0.8 eV too low, or 23% of its gap. At a charge of −1 the defect can capture an electron from the conduction-band bottom, which frees 0.19 eV. The atoms then move, by 3.8 amu^½ Å in mass-weighted distance, and give 0.23 eV to phonons, which is more than that, so it gives off no light. Of that relaxation, 0.09 eV is the correction for the cell's size, mostly for the ions' polarisation beyond it. The motion and its forces are only those within the cell. By the forces that set off that motion, the phonons' mean energy is 23 meV, and so the Huang–Rhys factor is 9.8. The two states' parabolas cross 0.00 eV up, which is the classical barrier to capture without light. Any error in HSE06's gap passes into these energies.", "No run was made at a positive charge, since the search stops where PBEsol shows no level of the defect's own for more holes, so such a state isn't ruled out.", "These numbers aren't settled, and are only for information. Counted from the valence-band top, the runs put the level (0/−1) at 0.48 eV.", "The supercell's shape and volume were held, and the strain around this K reaches its images, so the formation energies may be too high or too low.", "In GaN, two holes that spread as far over their neighbours as this one still came out about 0.2 eV too deep, or 6% of its gap, in the larger supercell. The charge −1 is stable by only 0.18 eV, which is within this method's error, so it may not be stable at all.", "The chemical potentials rest on energies at 0 K in r²SCAN+rVV10, by our DFT code, of the elements, the host and any competing phases, each relaxed within its symmetry and searched for lower magnetic states in small cells. Those phases were picked from lists of known and predicted crystals by earlier calculations and learned potentials' estimates, so one may have been missed. Unmeasured cells that seem to be only the host with a little of the guest weren't counted.", "The potentials depend on a compound of which our lists have no measured structure. If it isn't really so stable, the defect would usually cost less."], "on HSE06": ["Our DFT code then relaxed the perfect cell and four of the defect's structures in HSE06, on the same lattice but without dispersion forces. The perfect cell's atoms hardly moved. The valence-band top and the gap of 1.04 eV are HSE06's by our DFT code for the crystal's own cell, whose atoms were relaxed likewise, but on a k-mesh and with its symmetry kept. That hardly changed the gap.", "At each structure's end our DFT code searched for a lower electronic state, with the net spin free. The atoms were held in that search, so it can miss a state that is lower only once they have moved. For the states that count it found none more than 0.03 eV lower.", "With r²SCAN+rVV10, VASP also relaxed the states that are stable or nearly so in a larger supercell, of 96 atoms whose images lie 14.6 Å apart, and corrected them likewise. That changed their energies by −0.01 eV at 0, +0.05 eV at −1 and −0.01 eV at −2. In that cell they and the perfect crystal were last relaxed with four k-points in place of one, which by itself changed their energies by up to 0.09 eV, except that a state with a trapped or a widely spread carrier kept one, and takes that change from a state without it. HSE06 wasn't run in that cell, and its energies at those charges are given the same changes. Any other charge takes the change of the nearest one that was repeated without a trapped carrier. Where its own hole is spread and not trapped, that state takes the change of the one without it.", "As the Fermi level rises through the gap, the defect's charge goes from 0 to −1, then −2. (0/−1) lies 0.57 eV above the valence-band top and 0.47 eV below the conduction-band bottom. (−1/−2) lies 0.75 eV above the valence-band top and 0.29 eV below the conduction-band bottom. No positive state was found to be stable in the gap.", "Counting from the valence-band top, the study from r²SCAN+rVV10's energies, in the same gap, has (0/−1) unsettled at 0.48 eV; (−1/−2) at 0.85 eV. That study's energy at a charge of −1 isn't plain r²SCAN's, whose self-interaction tends to spread a carrier. The trapped hole's energy is taken from its orbital, as calculated in the same structure without that carrier.", "At a charge of −2, it has 4 As at 2.97 to 3.02 Å, where In had 4 As at 2.63 Å, and lies 0.9 Å off the site, and one As atom has moved 1.2 Å away from the defect's site. At a charge of −1, with one unpaired electron and 57% of the atoms' spin on one As, it has 4 As at 2.88 to 3.00 Å, where In had 4 As at 2.63 Å, and lies 0.8 Å off the site, and one As atom has moved 1.0 Å away from the defect's site. At a charge of 0, with two unpaired electrons and 61% of the atoms' spin on two As, it has 4 As at 2.96 to 3.07 Å, where In had 4 As at 2.63 Å, and lies 0.9 Å off the site, and 2 As atoms have moved 0.7 to 0.8 Å away from the defect's site.", "The defect's own relaxation in HSE06 gained 0.02 eV at 0, 0.02 eV at −1 and 0.01 eV at −2. With self-interaction taken out, the study in r²SCAN traps a hole 0.85 eV from the valence-band top, at a charge of −1. Methods can differ by half an eV or more on such a carrier, even on one structure.", "At a charge of −1 the defect can capture a hole from the valence-band top, which frees 0.57 eV. The atoms then move, by 8.5 amu^½ Å in mass-weighted distance, and give 0.43 eV to phonons, so the emission peaks at 0.13 eV. Of that relaxation, 0.02 eV is the correction for the cell's size, mostly for the ions' polarisation beyond it. The motion and its forces are only those within the cell. The two states' parabolas cross 0.01 eV up, which is the classical barrier to capture without light. Any error in HSE06's gap passes into these energies. With the atoms held, the captured hole's level lies near its band as the supercell's own run has that, which needn't be at the edge from which these energies count. So it may be mixed with that band's states, which would weaken the forces, and the phonons' energy, the Huang–Rhys factor and any emission's width aren't settled. By these energies so much of what the capture frees goes to phonons that it would hardly give light, so its peak is only for information. This hybrid's light, as it's calculated here, wasn't checked against measurement. This capture's relaxation rests on one k-point in the first supercell, and has no usable check on more. ", "No run was made at a positive charge, since the search stops where PBEsol shows no level of the defect's own for more holes, so such a state isn't ruled out. That near the conduction-band bottom, and at so high a charge, (−1/−2) may not lie in the gap at all, given the error of the correction for the cell's size.", "The charge −1 is stable by only 0.09 eV, which is within this method's error, so it may not be stable at all.", "The search can miss holes that are trapped on separate anions, and the hybrid was given a further start for them only where its notes say so, on one choice of atoms. So a state with several holes may lie lower than any here, by some tenths of an eV or more, which would move or add levels on the valence band's side."], "on DD-RSH-CAM": ["Our DFT code then relaxed the perfect cell and four of the defect's structures in DD-RSH-CAM, on the same lattice but without dispersion forces. The perfect cell's atoms hardly moved. The valence-band top and the gap of 1.15 eV are DD-RSH-CAM's by our DFT code for the crystal's own cell, whose atoms were relaxed likewise, but on a k-mesh and with its symmetry kept. That hardly changed the gap. DD-RSH-CAM's share of exact exchange falls from 100% at short range to 9% at long range, which is the inverse of the crystal's electronic permittivity, and is half way between at 0.4 Å.", "At each structure's end our DFT code searched for a lower electronic state, with the net spin free. The atoms were held in that search, so it can miss a state that is lower only once they have moved. For the states that count it found none more than 0.03 eV lower.", "With r²SCAN+rVV10, VASP also relaxed the states that are stable or nearly so in a larger supercell, of 96 atoms whose images lie 14.6 Å apart, and corrected them likewise. That changed their energies by −0.01 eV at 0, +0.05 eV at −1 and −0.01 eV at −2. In that cell they and the perfect crystal were last relaxed with four k-points in place of one, which by itself changed their energies by up to 0.09 eV, except that a state with a trapped or a widely spread carrier kept one, and takes that change from a state without it. DD-RSH-CAM wasn't run in that cell, and its energies at those charges are given the same changes. Any other charge takes the change of the nearest one that was repeated without a trapped carrier. Where its own hole is spread and not trapped, that state takes the change of the one without it.", "As the Fermi level rises through the gap, the defect's charge goes from 0 to −1, then −2. (0/−1) lies 0.61 eV above the valence-band top and 0.55 eV below the conduction-band bottom. (−1/−2) lies 0.79 eV above the valence-band top and 0.37 eV below the conduction-band bottom. No positive state was found to be stable in the gap.", "Counting from the valence-band top, the study from r²SCAN+rVV10's energies, in HSE06's gap of 1.0 eV, has (0/−1) unsettled at 0.48 eV; (−1/−2) at 0.85 eV. That puts (−1/−2) 0.19 eV below HSE06's conduction-band bottom. That study's energy at a charge of −1 isn't plain r²SCAN's, whose self-interaction tends to spread a carrier. The trapped hole's energy is taken from its orbital, as calculated in the same structure without that carrier.", "At a charge of −2, it has 4 As at 2.96 to 3.01 Å, where In had 4 As at 2.63 Å, and lies 0.9 Å off the site, and one As atom has moved 1.2 Å away from the defect's site. At a charge of −1, with one unpaired electron and 55% of the atoms' spin on one As, it has 4 As at 2.87 to 2.99 Å, where In had 4 As at 2.63 Å, and lies 0.8 Å off the site, and one As atom has moved 1.0 Å away from the defect's site. At a charge of 0, with two unpaired electrons and 60% of the atoms' spin on two As, it has 4 As at 2.96 to 3.06 Å, where In had 4 As at 2.63 Å, and lies 0.9 Å off the site, and 2 As atoms have moved 0.7 to 0.8 Å away from the defect's site.", "The defect's own relaxation in DD-RSH-CAM gained 0.01 eV at 0, 0.01 eV at −1 and 0.01 eV at −2. With self-interaction taken out, the study in r²SCAN traps a hole 0.85 eV from the valence-band top, at a charge of −1. Methods can differ by half an eV or more on such a carrier, even on one structure.", "At a charge of −1 the defect can capture a hole from the valence-band top, which frees 0.61 eV. The atoms then move, by 8.7 amu^½ Å in mass-weighted distance, and give 0.42 eV to phonons, so the emission peaks at 0.19 eV. Of that relaxation, 0.02 eV is the correction for the cell's size, mostly for the ions' polarisation beyond it. The motion and its forces are only those within the cell. The two states' parabolas cross 0.02 eV up, which is the classical barrier to capture without light. Any error in DD-RSH-CAM's gap passes into these energies. With the atoms held, the captured hole's level lies near its band as the supercell's own run has that, which needn't be at the edge from which these energies count. So it may be mixed with that band's states, which would weaken the forces, and the phonons' energy, the Huang–Rhys factor and any emission's width aren't settled. By these energies so much of what the capture frees goes to phonons that it would hardly give light, so its peak is only for information. This hybrid's light, as it's calculated here, wasn't checked against measurement. This capture's relaxation rests on one k-point in the first supercell, and has no usable check on more. ", "No run was made at a positive charge, since the search stops where PBEsol shows no level of the defect's own for more holes, so such a state isn't ruled out.", "The charge −1 is stable by only 0.09 eV, which is within this method's error, so it may not be stable at all.", "The search can miss holes that are trapped on separate anions, and the hybrid was given a further start for them only where its notes say so, on one choice of atoms. So a state with several holes may lie lower than any here, by some tenths of an eV or more, which would move or add levels on the valence band's side."]}, "run_times": ["HSE06 single point, with a search for lower states, in our DFT code, 2 runs (48 atoms): 138 to 327 s each on 8 vCPUs (AMD EPYC).", "HSE06 relaxation, with a search for lower states, in our DFT code, 5 runs (48 atoms): 60 to 933 s each on 8 vCPUs (AMD EPYC, Intel Xeon).", "HSE06 band edges of the host in our DFT code (8 atoms): 7 s on 16 vCPUs (AMD EPYC).", "HSE06 relaxation of the host's own cell in our DFT code (8 atoms): 22 s on 8 vCPUs (Intel Xeon).", "HSE06 band edges of the host in our DFT code (8 atoms): 18 s on 8 vCPUs (AMD EPYC).", "DD-RSH-CAM single point, with a search for lower states, in our DFT code, 2 runs (48 atoms): 179 to 432 s each on 8 vCPUs (AMD EPYC, Intel Xeon).", "DD-RSH-CAM relaxation, with a search for lower states, in our DFT code, 5 runs (48 atoms): 82 to 1,263 s each on 8 vCPUs (AMD EPYC, Intel Xeon).", "DD-RSH-CAM band edges of the host in our DFT code (8 atoms): 8 s on 16 vCPUs (AMD EPYC).", "DD-RSH-CAM relaxation of the host's own cell in our DFT code (8 atoms): 57 s on 8 vCPUs (Intel Xeon).", "DD-RSH-CAM band edges of the host in our DFT code (8 atoms): 63 s on 8 vCPUs (Intel Xeon).", "HSE06 single point of a reference in our DFT code, 2 runs (1 atoms): 9 to 15 s each on 8 vCPUs (AMD EPYC).", "r²SCAN+rVV10 single point, with a search for lower states, in our DFT code, 4 runs (48 atoms): 31 to 155 s each on 8 vCPUs (AMD EPYC).", "r²SCAN+rVV10 single point of a reference in our DFT code, 2 runs (1 atoms): 3 to 4 s each on 8 vCPUs (AMD EPYC)."]}